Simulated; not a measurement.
{"title": "First ligand exchange, on hydroxylated monoclinic HfO₂(-111), with 2.3 terminal OH and 2.3 bridging OH per nm²: SiMe₃(NHSiMe₃) binds at O–H and loses NHSiMe₃ as SiMe₃(NH₂)", "sort": "first ligand exchange", "process": "Steps of this sort occur in a precursor's half-cycle of atomic layer deposition. These molecules and this surface are one of many combinations that were calculated for comparison, and need not be a working process.", "equation": "O–H* + SiMe₃(NHSiMe₃) → O–SiMe₃* + SiMe₃(NH₂)", "notation": "A star marks what is bound to the surface. Me is methyl, NHSiMe₃ is trimethylsilylamido and NH₂ is amido.", "surface": "hydroxylated monoclinic HfO₂(-111), with 2.3 terminal OH and 2.3 bridging OH per nm²", "molecules": ["SiMe₃(NHSiMe₃), hexamethyldisilazane (HMDS)", "SiMe₃(NH₂), aminotrimethylsilane"], "series": [{"series": "on several surfaces: SiMe₃(NHSiMe₃) binds at X–H and loses NHSiMe₃ as SiMe₃(NH₂)", "what_changes": "the surface", "here": "hydroxylated monoclinic HfO₂(-111), with 2.3 terminal OH and 2.3 bridging OH per nm²"}, {"series": "on hydroxylated monoclinic HfO₂(-111), with 2.3 terminal OH and 2.3 bridging OH per nm²: SiMe₃L binds at O–H and loses L as HL", "what_changes": "the ligand L", "here": "NHSiMe₃"}], "method": {"slab": "The slab was cut from the bulk crystal, with 3 trilayers, of which the lowest is held. Water was split on it, at places that were sought with the learned potential PET-MAD and ranked in r²SCAN+rVV10. Its back has the same ending, which is held too. The cell has r²SCAN+rVV10's own lattice constants. A terminal OH can lean over to bridge two Hf at almost no change of energy, so an adsorbate can move it. On the like face of ZrO₂ every OH is bridging. For this record DFT relaxed all but the 45 held atoms of the slab's 126 (Hf₃₆H₁₂O₇₈), in a periodic cell of 11.87 by 12.09 Å at 114° (1.31 nm²) that is 30 Å high.", "dft": "Plane-wave PAW DFT in our DFT code, with a cutoff of 540 eV (around which the plane waves fade out), the Γ point alone, Gaussian smearing of 0.01 eV and a dipole correction. Each gas is one molecule in a box, at the same cutoff. Structures were converged on r²SCAN+rVV10's own forces, to 0.03 eV/Å unless a doubt says otherwise, by our optimiser, in which a learned potential only chooses the next point. Each energy is then a single point with a search for lower electronic states, magnetic ones included. The values in HSE06-D3(BJ), rev-vdW-DF2, RPBE and ωB97M-V are such single points on r²SCAN+rVV10's structures, and not those methods' own minima or saddles. RPBE has no dispersion term, so can put a state that dispersion binds, as it does a large adsorbed molecule, far too high.", "search": "Paths were searched with the potential PET-MAD (PET-MAD-S 1.6, learned from r²SCAN without spin), with D3(BJ) added. From 8 choices of reacting atoms it relaxed 336 poses with the bonds half made, tried to climb from 60 of them to saddles, and drove the bonds from 30 other starts, and found 19 paths, repeats included. The choices were of these sorts: at an OH bonded to one Hf, with that group's own hydrogen; at an OH bonded to two Hf, with that group's own hydrogen; at an OH bonded to two Hf, with the proton of a neighbour, an OH bonded to one Hf; at an OH bonded to one Hf, with the proton of a neighbour, an OH bonded to two Hf; at an O atom bonded to three Hf, with the proton of a neighbour, an OH bonded to two Hf; at an O atom bonded to three Hf, with the proton of a neighbour, an OH bonded to one Hf. A second learned potential made 178 further searches for saddles and relaxed 200 poses of the adsorbed gas. The path that is given began as the second potential's proposal. 3 of the lowest paths were then tried in DFT. The record gives one that runs downhill from the gas if there is one, and otherwise the lowest, preferring those without side reactions. Each saddle has a negative curvature in DFT, and was followed down on both sides. A lower path, or another reaction altogether, may exist. Any barrier between the gas and the path's start wasn't searched for in DFT.", "zero_point_terms": "They are harmonic, from the vibrations of 14 atoms at and around the reacting bonds, with all the others held. Each is for r²SCAN+rVV10's own states, and needn't suit a method whose value is between others. None is given for a value whose free molecule isn't wholly among those atoms. ", "warnings": "The optimiser's points go through the program's interface for dynamics, which can warn of a trajectory's energy whenever the search jumps to an unrelated structure. A real change of electronic state at a given structure shows against its single point, and is then listed as a doubt."}, "known_errors": ["This sort of step missed our check against measurements. Against 4 measured apparent activation energies, of silanes with silica's OH and of water with Al–CH₃, with zero-point terms added, r²SCAN+rVV10 was off by 0.27 eV on average (31% of their mean size), and too low in 2. On the same structures the error was 0.26 eV (30%) in HSE06-D3(BJ), 0.28 eV (33%) in rev-vdW-DF2, 0.48 eV (56%) in RPBE. Of 5 differences over 0.3 eV between those cases, r²SCAN+rVV10 had the right sign in 3, and was off by 0.45 eV (55%) on average. One reference was measured in supercritical CO₂, and one is our slope through two measured rates. No barrier of a metal precursor, or on a nitride, was checked. As a rough test of energies, one molecule's ligand exchanges in r²SCAN+rVV10 released this share of a whole cycle's measured heat, which includes the film's condensation: 72% for Al₂O₃.", "In 97 random steps of this kind, searched with one potential, a second search with twice the tries found a path more than 0.1 eV lower, or one with no barrier, in 16, where barriers averaged 0.9 eV. Three slower ones hadn't ended, and neither search can find a mechanism that wasn't among its routes.", "On our structures, mostly of non-metals, VASP's single points repeated 133 of r²SCAN+rVV10's barriers to 0.008 eV on average (1% of their mean size), and 159 reaction energies to 0.012 eV (1%). A finer k-mesh moved such values by under 0.01 eV on average (under 1%), and by 0.17 eV at most.", "Energies are electronic ones, extrapolated to no smearing, with no zero-point, thermal or entropy terms and no spin–orbit coupling. They hold for this slab and coverage, and the slab's size wasn't varied for this case."], "doubts": ["Some of these results are doubtful; see the notes after them."], "reacting_bonds": {"site_and_mechanism": "at an OH bonded to two Hf, with the proton of a neighbour, an OH bonded to one Hf", "bonds_to_form": ["H124–N144", "Si127–O115"], "bonds_to_break": ["O121–H124"], "bonds_free_to_break_or_stay": ["Si127–N144"]}, "outcome": "Two saddles were found on the path. The path's largest rise is from the path's end to the products apart.", "values": [{"quantity": "barrier", "definition": "The energy of saddle 2 less that of the adsorbed complex. It's the path's largest rise from a minimum to a later saddle. The path itself starts 0.75 eV above the latter, and no barrier between those two was calculated. In RPBE, another of the path's saddles or minima gives a larger value, which is the one given.", "eV": {"r²SCAN+rVV10": 0.91, "HSE06-D3(BJ)": 0.86, "rev-vdW-DF2": 0.83, "RPBE": 0.83, "ωB97M-V": 1.03}, "agreement": "The slab's 4 methods with dispersion span 0.20 eV, or 22% of r²SCAN+rVV10's value.", "zero_point_term_to_add_eV": {"r²SCAN+rVV10": 0.02}}, {"quantity": "saddle's energy from the gas", "definition": "The energy of saddle 2 less that of the reactants apart. It's negative where the saddle lies below the gas's level.", "eV": {"r²SCAN+rVV10": -0.43, "HSE06-D3(BJ)": -0.63, "rev-vdW-DF2": -0.16, "RPBE": 1.77, "ωB97M-V": -0.44}, "agreement": "The slab's 4 methods with dispersion agree on the sign, and span 0.47 eV, or 109% of r²SCAN+rVV10's value. RPBE, without dispersion, has the opposite sign to r²SCAN+rVV10."}, {"quantity": "reverse barrier", "definition": "The energy of saddle 2 less that of the path's end. It's the largest such rise on the way back from the path's end.", "eV": {"r²SCAN+rVV10": 1.78, "HSE06-D3(BJ)": 1.78, "rev-vdW-DF2": 1.69, "RPBE": 1.72, "ωB97M-V": 1.93}, "agreement": "The slab's 4 methods with dispersion span 0.24 eV, or 13% of r²SCAN+rVV10's value.", "zero_point_term_to_add_eV": {"r²SCAN+rVV10": -0.04}}, {"quantity": "largest rise", "definition": "Each method's own largest rise from one state to a later one, between the reactants and the products, among the states that it calculated. In r²SCAN+rVV10 it's from the path's end to the products apart.", "eV": {"r²SCAN+rVV10": 1.29, "HSE06-D3(BJ)": 1.41, "rev-vdW-DF2": 1.07, "RPBE": 1.77, "ωB97M-V": 1.38}, "agreement": "The slab's 4 methods with dispersion span 0.34 eV, or 26% of r²SCAN+rVV10's value."}, {"quantity": "adsorption energy", "definition": "The energy of the adsorbed complex less that of the reactants apart. It's negative where the gas binds, before it reacts. Places near the reacting sites were searched, and DFT also began from the lowest pose of a separate search over the whole face.", "eV": {"r²SCAN+rVV10": -1.34, "HSE06-D3(BJ)": -1.49, "rev-vdW-DF2": -1.0, "RPBE": 1.06, "ωB97M-V": -1.47}, "agreement": "The slab's 4 methods with dispersion agree on the sign, and span 0.49 eV, or 37% of r²SCAN+rVV10's value. RPBE, without dispersion, has the opposite sign to r²SCAN+rVV10."}, {"quantity": "reaction energy", "definition": "The energy of the products apart less that of the reactants apart. It's negative where the step releases energy. The surface after was relaxed from this path's end, and may not be in its lowest form.", "eV": {"r²SCAN+rVV10": -0.92, "HSE06-D3(BJ)": -1.0, "rev-vdW-DF2": -0.79, "RPBE": -0.2, "ωB97M-V": -0.99}, "agreement": "The slab's 4 methods with dispersion agree on the sign, and span 0.21 eV, or 23% of r²SCAN+rVV10's value. RPBE, without dispersion, has the same sign as r²SCAN+rVV10."}, {"quantity": "reaction energy before anything leaves", "definition": "The energy of the path's end less that of the reactants apart.", "eV": {"r²SCAN+rVV10": -2.21, "HSE06-D3(BJ)": -2.41, "rev-vdW-DF2": -1.86, "RPBE": 0.05, "ωB97M-V": -2.37}, "agreement": "The slab's 4 methods with dispersion agree on the sign, and span 0.55 eV, or 25% of r²SCAN+rVV10's value. RPBE, without dispersion, has the opposite sign to r²SCAN+rVV10."}, {"quantity": "desorption energy of what leaves", "definition": "The energy of the products apart less that of the path's end. It includes the surface's relaxation afterwards, and no barrier to it was searched for.", "eV": {"r²SCAN+rVV10": 1.29, "HSE06-D3(BJ)": 1.41, "rev-vdW-DF2": 1.07, "RPBE": -0.25, "ωB97M-V": 1.38}, "agreement": "The slab's 4 methods with dispersion agree on the sign, and span 0.34 eV, or 26% of r²SCAN+rVV10's value. RPBE, without dispersion, has the opposite sign to r²SCAN+rVV10."}], "notes": ["Where two minima follow each other on the path, the saddle between them wasn't located. They can differ in conformation or in bonding.", "A separate search over sites and conformers found no product of this equation alone that lies more than 0.05 eV below this path's.", "No rate is given, since the barrier or the vibrations that were calculated don't support one."], "states": {"about": "All of these are r²SCAN+rVV10's, unless a key names another method. An atom's number is its place in the cell, and a bonded neighbour is any atom within about 1.3 times the sum of the covalent radii, which at a saddle can be a mere contact. Energies count from the surface before the step, with any arriving gas far away. An imaginary wavenumber is from DFT's curvature along a direction that the optimiser's model gave, so its size is a lower limit. Stiff vibrations are the harmonic ones above 1300 cm⁻¹, of the atoms around the reacting bonds alone. A slab's gap and edges are those of the whole thin slab at its k-points, surface states and underside included, so they aren't the material's own. Where a molecule has no bound empty level, its LUMO is a state of its box. The dipole is the whole cell's, and is positive where its positive end is on top.", "in_order": [{"state": "the surface before the step", "is": "a minimum", "lengths_Å": {"O121–H124": 0.96}, "stiff_vibrations_per_cm": [3172, 3842], "bonded_neighbours_Å": {"O115": "H118 0.99, Hf108 2.12, Hf92 2.17", "O121": "H124 0.96, Hf97 2.03", "H124": "O121 0.96"}, "bader_charges_e": {"O115": -1.32, "O121": -1.25, "H124": 0.57}, "gap_eV": {"r²SCAN+rVV10": 4.86, "HSE06-D3(BJ)": 5.98}, "band_edges_from_the_vacuum_eV": {"r²SCAN+rVV10": {"highest_filled": -7.01, "lowest_empty": -2.15}, "HSE06-D3(BJ)": {"highest_filled": -7.74, "lowest_empty": -1.76}}, "dipole_e_Å": 0.01}, {"state": "the arriving gas", "is": "a molecule of Si₂C₆H₁₉N", "lengths_Å": {"Si127–N144": 1.73}, "stiff_vibrations_per_cm": [3569], "bonded_neighbours_Å": {"Si127": "N144 1.73, C132 1.87, C136 1.87, C128 1.87", "N144": "H154 1.01, Si127 1.73, Si141 1.73"}, "bader_charges_e": {"Si127": 3.02, "N144": -1.99}, "homo_lumo_gap_eV": {"r²SCAN+rVV10": 5.46, "HSE06-D3(BJ)": 5.78}}, {"state": "the adsorbed complex", "is": "a minimum off the path, the lowest that was found with the gas whole, which may lie at another site", "energy_eV": -1.34, "lengths_Å": {"Si127–N144": 1.81, "N144–Hf107": 2.45, "H135–Hf100": 2.51}, "stiff_vibrations_per_cm": [3179, 3729, 3830], "bonded_neighbours_Å": {"Hf100": "O79 1.98, O109 2.10, O103 2.11, O94 2.13, O112 2.14, O88 2.25", "Hf107": "O96 2.06, O83 2.09, O109 2.15, O116 2.16, O85 2.18, O114 2.21, N144 2.45", "Si127": "N144 1.81, C132 1.87, C136 1.87, C128 1.88", "H135": "C132 1.09", "N144": "H154 1.04, Si127 1.81, Si141 1.81, Hf107 2.45"}, "bader_charges_e": {"Hf100": 2.69, "Hf107": 2.73, "Si127": 2.99, "H135": 0.02, "N144": -1.97, "sum over the atoms from the gas": 0.08}, "gap_eV": {"r²SCAN+rVV10": 4.79, "HSE06-D3(BJ)": 5.85}, "dipole_e_Å": 0.48, "other_bonds_since_the_reactants": "Hf107–N144 formed"}, {"state": "the path's start", "is": "a minimum", "energy_eV": -0.59, "lengths_Å": {"H124–N144": 1.66, "Si127–O115": 3.08, "O121–H124": 1.03, "Si127–N144": 1.77}, "stiff_vibrations_per_cm": [1660, 2495, 3353, 3815], "bonded_neighbours_Å": {"O115": "Hf92 1.98, Hf108 2.00", "O121": "H118 0.96, H124 1.03, Hf97 2.26", "H124": "O121 1.03", "Si127": "N144 1.77, C132 1.86, C136 1.87, C128 1.89", "N144": "H154 1.03, Si141 1.77, Si127 1.77"}, "bader_charges_e": {"O115": -1.28, "O121": -1.24, "H124": 0.63, "Si127": 3.01, "N144": -1.97, "sum over the atoms from the gas": 0.08}, "gap_eV": {"r²SCAN+rVV10": 4.65, "HSE06-D3(BJ)": 5.69}, "dipole_e_Å": 0.53, "other_bonds_since_the_reactants": "H118–O121 formed, and O115–H118 parted"}, {"state": "saddle 1", "is": "a saddle", "energy_eV": -0.52, "lengths_Å": {"H124–N144": 1.28, "Si127–O115": 3.0, "O121–H124": 1.24, "Si127–N144": 1.8}, "angles_deg": {"O121–H124–N144": 174, "Si127–N144–H124": 113, "N144–Si127–O115": 67}, "imaginary_wavenumber_per_cm": 689, "stiff_vibrations_per_cm": [1404, 1651, 3296, 3815], "bonded_neighbours_Å": {"O115": "Hf92 1.99, Hf108 2.00", "O121": "H118 0.96, H124 1.24, Hf97 2.17", "H124": "O121 1.24, N144 1.28", "Si127": "N144 1.80, C132 1.86, C136 1.87, C128 1.88", "N144": "H154 1.03, H124 1.28, Si141 1.80, Si127 1.80"}, "bader_charges_e": {"O115": -1.29, "O121": -1.24, "H124": 0.57, "Si127": 3.0, "N144": -1.91}, "gap_eV": {"r²SCAN+rVV10": 4.65, "HSE06-D3(BJ)": 5.64}, "dipole_e_Å": 0.75, "other_bonds_since_the_reactants": "H118–O121 formed, and O115–H118 parted"}, {"state": "intermediate 1", "is": "a minimum", "energy_eV": -0.59, "lengths_Å": {"H124–N144": 1.08, "Si127–O115": 2.92, "O121–H124": 1.65, "Si127–N144": 1.84}, "other_bonds_since_the_reactants": "H118–O121 formed, and O115–H118 parted"}, {"state": "intermediate 2", "is": "a minimum", "energy_eV": -0.57, "lengths_Å": {"H124–N144": 1.07, "Si127–O115": 2.8, "O121–H124": 1.67, "Si127–N144": 1.84}, "other_bonds_since_the_reactants": "H118–O121 formed, and O115–H118 parted"}, {"state": "saddle 2", "is": "a saddle", "energy_eV": -0.43, "lengths_Å": {"H124–N144": 1.04, "Si127–O115": 1.85, "O121–H124": 1.79, "Si127–N144": 1.98}, "angles_deg": {"O121–H124–N144": 178, "Si127–N144–H124": 104, "N144–Si127–O115": 82}, "imaginary_wavenumber_per_cm": 61, "stiff_vibrations_per_cm": [1611, 3001, 3242, 3833], "bonded_neighbours_Å": {"O115": "Si127 1.85, Hf92 2.11, Hf108 2.13", "O121": "H118 0.96, Hf97 2.04", "H124": "N144 1.04", "Si127": "O115 1.85, C132 1.87, C136 1.94, C128 1.94, N144 1.98", "N144": "H154 1.03, H124 1.04, Si141 1.81, Si127 1.98"}, "bader_charges_e": {"O115": -1.46, "O121": -1.25, "H124": 0.47, "Si127": 3.04, "N144": -1.73}, "gap_eV": {"r²SCAN+rVV10": 4.18, "HSE06-D3(BJ)": 5.12}, "dipole_e_Å": 0.34, "other_bonds_since_the_reactants": "Hf108–C128, Hf108–H130 and H118–O121 formed, and O115–H118 parted"}, {"state": "intermediate 3", "is": "a minimum", "energy_eV": -0.59, "lengths_Å": {"H124–N144": 1.04, "Si127–O115": 1.69, "O121–H124": 1.95, "Si127–N144": 2.1}, "other_bonds_since_the_reactants": "Hf108–C128, Hf108–H130 and H118–O121 formed, and O115–H118 parted"}, {"state": "the path's end", "is": "a minimum", "energy_eV": -2.21, "lengths_Å": {"H124–N144": 1.02, "Si127–O115": 1.65, "O121–H124": 2.38, "Si127–N144": 4.6}, "stiff_vibrations_per_cm": [1583, 3389, 3485, 3774], "bonded_neighbours_Å": {"O115": "Si127 1.65, Hf92 2.18, Hf108 2.18", "O121": "H118 0.96, Hf97 2.22, Hf107 2.31", "H124": "N144 1.02", "Si127": "O115 1.65, C136 1.86, C132 1.87, C128 1.88", "N144": "H154 1.02, H124 1.02, Si141 1.79, Hf100 2.42"}, "bader_charges_e": {"O115": -1.55, "O121": -1.28, "H124": 0.42, "Si127": 3.05, "N144": -1.56}, "gap_eV": {"r²SCAN+rVV10": 4.8, "HSE06-D3(BJ)": 5.85}, "dipole_e_Å": 0.6, "other_bonds_since_the_reactants": "Hf100–N144, Hf107–O121 and H118–O121 formed, and O115–H118 parted"}, {"state": "the surface after the step", "is": "a minimum", "lengths_Å": {"Si127–O115": 1.66}, "stiff_vibrations_per_cm": [3782], "bonded_neighbours_Å": {"O115": "Si127 1.66, Hf92 2.13, Hf108 2.17", "O121": "H118 0.96, Hf97 2.19, Hf107 2.30", "Si127": "O115 1.66, C136 1.86, C132 1.86, C128 1.88"}, "bader_charges_e": {"O115": -1.54, "O121": -1.27, "Si127": 3.05}, "gap_eV": {"r²SCAN+rVV10": 4.86, "HSE06-D3(BJ)": 5.95}, "band_edges_from_the_vacuum_eV": {"r²SCAN+rVV10": {"highest_filled": -6.57, "lowest_empty": -1.71}, "HSE06-D3(BJ)": {"highest_filled": -7.28, "lowest_empty": -1.33}}, "dipole_e_Å": 0.32, "other_bonds_since_the_reactants": "Hf107–O121 and H118–O121 formed, and O115–H118 parted"}, {"state": "the leaving gas", "is": "a molecule of SiC₃H₁₁N", "lengths_Å": {"H124–N144": 1.01}, "stiff_vibrations_per_cm": [1583, 3559, 3643], "bonded_neighbours_Å": {"H124": "N144 1.01", "N144": "H124 1.01, H154 1.01, Si141 1.73"}, "bader_charges_e": {"H124": 0.37, "N144": -1.55}, "homo_lumo_gap_eV": {"r²SCAN+rVV10": 5.63, "HSE06-D3(BJ)": 6.01}}]}, "structures": {"about": "Positions in Å of the reacting groups and the atoms that hold them, with the vacuum along +z. The slab is periodic in its plane, so two bonded atoms may be printed a cell apart. The minima and saddles are r²SCAN+rVV10's.", "the path's start": "Hf92 7.68 5.40 14.57; Hf97 8.28 9.33 14.72; Hf100 10.76 6.87 14.83; Hf107 11.28 10.83 15.04; Hf108 5.10 7.11 15.13; O115 6.69 6.31 16.02; H118 7.43 9.98 17.27; O121 8.17 9.45 16.98; H124 8.18 8.59 17.55; Si127 6.66 6.70 19.08; C128 5.21 7.57 18.25; H129 5.54 8.33 17.54; H130 4.59 6.83 17.73; H131 4.56 8.08 18.97; C132 6.39 4.85 19.00; H133 6.39 4.53 17.95; H134 5.42 4.59 19.43; H135 7.15 4.30 19.54; C136 6.68 7.28 20.86; H137 6.79 8.37 20.92; H138 7.46 6.83 21.46; H139 5.72 7.03 21.32; C140 11.13 7.06 17.91; Si141 9.76 7.01 19.17; C142 9.94 8.50 20.29; C143 9.92 5.42 20.14; N144 8.21 7.13 18.33; H145 11.15 6.13 17.32; H146 12.11 7.11 18.38; H147 11.04 7.94 17.27; H148 9.83 9.42 19.71; H149 9.21 8.52 21.10; H150 10.94 8.51 20.73; H151 10.90 5.37 20.62; H152 9.84 4.56 19.47; H153 9.16 5.31 20.92; H154 8.21 6.63 17.44", "saddle 1": "Hf92 7.69 5.40 14.56; Hf97 8.28 9.32 14.77; Hf100 10.76 6.88 14.82; Hf107 11.28 10.82 15.03; Hf108 5.09 7.11 15.11; O115 6.69 6.31 16.02; H118 7.45 9.88 17.25; O121 8.18 9.34 16.94; H124 8.20 8.30 17.62; Si127 6.70 6.71 19.00; C128 5.24 7.60 18.22; H129 5.56 8.35 17.49; H130 4.59 6.87 17.72; H131 4.63 8.12 18.96; C132 6.47 4.87 18.91; H133 6.48 4.54 17.86; H134 5.51 4.59 19.34; H135 7.25 4.32 19.45; C136 6.75 7.29 20.78; H137 6.85 8.37 20.84; H138 7.55 6.84 21.38; H139 5.80 7.02 21.24; C140 11.21 7.11 17.87; Si141 9.82 7.06 19.10; C142 9.93 8.56 20.19; C143 9.93 5.45 20.04; N144 8.26 7.16 18.21; H145 11.28 6.17 17.30; H146 12.18 7.18 18.39; H147 11.15 7.98 17.22; H148 9.78 9.46 19.60; H149 9.22 8.56 21.02; H150 10.94 8.62 20.62; H151 10.91 5.38 20.51; H152 9.83 4.60 19.36; H153 9.18 5.34 20.83; H154 8.27 6.57 17.37", "saddle 2": "Hf92 7.71 5.37 14.54; Hf97 8.29 9.34 14.80; Hf100 10.78 6.89 14.82; Hf107 11.28 10.82 15.05; Hf108 5.04 7.17 15.14; O115 6.71 6.31 16.15; H118 7.60 10.05 17.23; O121 8.32 9.56 16.83; H124 8.44 7.89 17.47; Si127 6.62 6.35 17.99; C128 4.83 7.09 17.79; H129 4.81 8.15 17.51; H130 4.15 6.51 17.13; H131 4.30 7.08 18.75; C132 6.61 4.50 18.26; H133 5.77 4.04 17.73; H134 6.54 4.22 19.32; H135 7.51 4.03 17.86; C136 6.68 7.06 19.80; H137 6.73 8.15 19.82; H138 7.52 6.69 20.39; H139 5.77 6.77 20.33; C140 11.40 7.03 17.93; Si141 9.87 6.86 18.99; C142 9.79 8.32 20.13; C143 9.88 5.20 19.83; N144 8.50 6.90 17.81; H145 11.57 6.16 17.30; H146 12.30 7.11 18.54; H147 11.36 7.95 17.33; H148 9.60 9.23 19.54; H149 9.04 8.25 20.91; H150 10.77 8.46 20.61; H151 10.76 5.11 20.48; H152 9.96 4.40 19.08; H153 9.00 5.00 20.43; H154 8.84 6.36 17.00", "the path's end": "Hf92 7.75 5.34 14.50; Hf97 8.35 9.39 14.72; Hf100 10.76 6.84 14.92; Hf107 11.16 10.85 15.14; Hf108 5.02 7.19 15.06; O115 6.62 6.19 16.16; H118 8.90 11.07 16.91; O121 9.33 10.33 16.46; H124 10.36 8.31 17.18; Si127 6.20 5.82 17.72; C128 4.86 7.05 18.17; H129 5.19 8.09 18.06; H130 3.92 6.94 17.62; H131 4.59 6.92 19.22; C132 5.59 4.08 18.00; H133 4.61 3.91 17.55; H134 5.47 3.92 19.08; H135 6.28 3.31 17.64; C136 7.66 6.12 18.84; H137 7.99 7.15 18.79; H138 8.49 5.46 18.57; H139 7.40 5.90 19.88; C140 13.16 7.75 18.54; Si141 11.47 7.02 18.79; C142 10.63 7.92 20.20; C143 11.49 5.19 19.10; N144 10.53 7.31 17.29; H145 13.62 7.31 17.66; H146 13.79 7.55 19.40; H147 13.11 8.83 18.39; H148 10.47 8.97 19.96; H149 9.67 7.48 20.46; H150 11.26 7.88 21.09; H151 12.08 4.97 19.99; H152 11.96 4.68 18.26; H153 10.49 4.79 19.26; H154 9.61 6.88 17.40"}, "notes_on_the_results": {"doubts": ["The path's start lies 0.75 eV above the adsorbed complex. No path up to it was converged, so a higher saddle may lie there. Or a much easier way may start from that complex.", "By the path's start, O115–H118 parted too. The equation doesn't show that, and the energies include it.", "In the adsorbed complex, from which the barrier counts, the gas is bonded to Hf107 and not to the reacting site. It binds there by 1.34 eV in r²SCAN+rVV10, so much of that value may be its release, and not the reaction's own barrier."]}, "run_times": ["search for the step's paths with the learned potential PET-MAD and D3(BJ), 2 runs (154 atoms): 5,631 to 9,092 s each on 16 vCPUs (AMD EPYC, Intel Xeon).", "first guesses at the step's saddles with the learned potential PET-MAD and D3(BJ), 2 runs (154 atoms): 593 to 832 s each on 16 vCPUs (AMD EPYC).", "searches for saddles and their ends with a learned potential, and not DFT, 6 runs (154 atoms): 27 to 204 s each on one shared H100.", "turning groups about their bonds, with no energies, 2 runs: 3 s each on 4 vCPUs (AMD EPYC).", "relaxations with a learned potential, and not DFT, 3 runs (138 to 154 atoms): 45 to 78 s each on one shared H100.", "checks of the proposed structures with the learned potential PET-MAD and D3(BJ), 3 runs (154 atoms): 108 to 760 s each on 8 vCPUs (AMD EPYC).", "r²SCAN+rVV10 relaxation in our DFT code, with the learned potential PET-MAD choosing the steps, 15 runs (126 to 154 atoms): 46 to 260 s each on 16 vCPUs (AMD EPYC, AMD EPYC 9755, Intel Xeon, Intel Xeon 6975P-C).", "r²SCAN+rVV10 single point in our DFT code, with a search for lower electronic states, 22 runs (126 to 154 atoms): 105 to 403 s each on 16 vCPUs (AMD EPYC, AMD EPYC 9755, Intel Xeon, Intel Xeon 6975P-C).", "r²SCAN+rVV10 relaxation of a molecule in our DFT code, with the learned potential PET-MAD choosing the steps, 4 runs (16 to 28 atoms): 41 to 72 s each on 8 vCPUs (AMD EPYC, Intel Xeon).", "r²SCAN+rVV10 single point of a molecule in our DFT code, with a search for lower electronic states, 4 runs (16 to 28 atoms): 41 to 60 s each on 8 vCPUs (AMD EPYC, AMD EPYC 9755).", "r²SCAN+rVV10 search for saddles and their ends in our DFT code, with the learned potential PET-MAD choosing the steps, 3 runs (154 atoms): 676 to 17,490 s each on 16 vCPUs (Intel Xeon, Intel Xeon 6975P-C).", "search for the lowest product with the learned potential PET-MAD and D3(BJ) (154 atoms): 581 s on 16 vCPUs (AMD EPYC).", "relaxations with the learned potential PET-MAD and D3(BJ) (138 atoms): 125 s on 16 vCPUs (Intel Xeon).", "rev-vdW-DF2 single point of a molecule in our DFT code, with a search for lower electronic states, 3 runs (16 to 28 atoms): 32 to 40 s each on 8 vCPUs (AMD EPYC, AMD EPYC 9755, Intel Xeon).", "RPBE single point of a molecule in our DFT code, with a search for lower electronic states, 3 runs (16 to 28 atoms): 19 to 24 s each on 8 vCPUs (AMD EPYC, Intel Xeon).", "HSE06-D3(BJ) single point of a molecule in our DFT code, with a search for lower electronic states (28 atoms): 19 s on one H200.", "ωB97M-V single point of a molecule in our DFT code, with a search for lower electronic states (28 atoms): 16 s on one H200.", "HSE06-D3(BJ) single point of a molecule in our DFT code, with a search for lower electronic states, 2 runs (16 atoms): 57 to 106 s each on 8 vCPUs (Intel Xeon).", "ωB97M-V single point of a molecule in our DFT code, with a search for lower electronic states, 2 runs (16 atoms): 150 to 201 s each on 8 vCPUs (Intel Xeon).", "rev-vdW-DF2 single point in our DFT code, with a search for lower electronic states, 3 runs (126 to 154 atoms): 72 to 205 s each on 16 vCPUs (AMD EPYC, AMD EPYC 9755).", "RPBE single point in our DFT code, with a search for lower electronic states, 3 runs (126 to 154 atoms): 60 to 148 s each on 16 vCPUs (AMD EPYC, AMD EPYC 9755).", "HSE06-D3(BJ) single point in our DFT code, with a search for lower electronic states (126 atoms): 18 s on one H200.", "ωB97M-V single point in our DFT code, with a search for lower electronic states (126 atoms): 56 s on one H200.", "HSE06-D3(BJ) single point in our DFT code, with a search for lower electronic states (138 atoms): 23 s on one H100.", "ωB97M-V single point in our DFT code, with a search for lower electronic states (138 atoms): 75 s on one H100.", "r²SCAN+rVV10 force constants by finite differences in our DFT code, 8 runs (126 to 154 atoms): 457 to 2,469 s each on 16 vCPUs (AMD EPYC, AMD EPYC 9755, Intel Xeon, Intel Xeon 6975P-C).", "r²SCAN+rVV10 force constants by finite differences in our DFT code, 3 runs (16 to 28 atoms): 192 to 462 s each on 8 vCPUs (AMD EPYC, AMD EPYC 9755, Intel Xeon).", "HSE06-D3(BJ) single point in our DFT code, with a search for lower electronic states (154 atoms): 1,270 s on 16 vCPUs (AMD EPYC 9755).", "ωB97M-V single point in our DFT code, with a search for lower electronic states (154 atoms): 4,942 s on 16 vCPUs (AMD EPYC 9755).", "rev-vdW-DF2 single points on 6 structures in our DFT code, with a search for lower electronic states (154 atoms): 866 s on 16 vCPUs (AMD EPYC 9755).", "RPBE single points on 6 structures in our DFT code, with a search for lower electronic states (154 atoms): 744 s on 16 vCPUs (AMD EPYC 9755).", "HSE06-D3(BJ) single points on 6 structures in our DFT code, with a search for lower electronic states (154 atoms): 137 s on one H100.", "ωB97M-V single points on 6 structures in our DFT code, with a search for lower electronic states (154 atoms): 375 s on one H100.", "search for paths from the adsorbed complex with the learned potential PET-MAD and D3(BJ) (154 atoms): 5,801 s on 8 vCPUs (AMD EPYC 9755).", "r²SCAN+rVV10 search for a saddle in our DFT code, with the learned potential PET-MAD choosing the steps (154 atoms): 666 s on 16 vCPUs (AMD EPYC 9755)."]}